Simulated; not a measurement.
{"formula": "Ni6Pt", "space_group": "C2/m", "property": "magnetocrystalline anisotropy and orbital moments", "method": {"name": "r²SCAN with spin–orbit coupling, in the projected form, by second variation, summed by tetrahedra, without the spins' canting", "program": "dft", "known_error": "On 20 ferromagnetic metals in our tests, given their measured structures and orders, it had the measured easy direction for 16 and the anisotropy constant within a factor of two for 10, but another order can reverse its sign. r²SCAN has no unique form for spins that can tilt. On 60 random magnets with small cells, in the DFT code but with smearing, older PAW data and coarser k-meshes, the spin–orbit part in its multicollinear form, which we trust less, differed from the projected form's by a median of 21%, and had the other sign for 6."}, "notes": ["The anisotropy field is 2K/M, the magnetic hardness is √(K/μ₀M²), and the bound on the energy product is for a coercivity as large as that field.", "With so heavy an element, second variation can be a third off a self-consistent result.", "The anisotropy is for 0 K, and includes the dipolar energy. We haven't tested the orbital moments against measurements.", "An element's sites are numbered as they come in the structure.", "The remaining notes are on the crystal's structure and ground state.", "r²SCAN can give a metal moments that are too large, or that the real one lacks, and can choose the wrong order."], "structure": {"cell": {"a": 10.814, "b": 2.571, "c": 6.142, "beta": 111.22}, "sites": [["Ni", "4i", 0.1457, 0, 0.4353], ["Ni", "4i", 0.2795, 0, 0.8517], ["Ni", "4i", 0.4271, 0, 0.2952], ["Pt", "2a", 0, 0, 0]], "relaxed_in": "r²SCAN", "starting_structure": "a calculated one from the Alexandria database"}, "values": {"anisotropy_constant_MJ_per_m3": 0.44, "anisotropy_energy_meV_per_magnetic_atom": 0.037, "easy_axis": "[0.27 0 1]", "hard_axis": "b", "direction_is_clear_of_the_k_point_error": true, "anisotropy_field_T": 1.5, "magnetic_hardness_parameter": 1.03, "bound_on_the_energy_product_kJ_per_m3": 104, "spin_magnetisation_T": 0.72, "orbital_moments_μB": {"spins along [0.27 0 1]": {"Ni1": 0.059, "Ni2": 0.041, "Ni3": 0.044, "Pt": 0.078}, "spins along [4 0 −1]": {"Ni1": 0.049, "Ni2": 0.049, "Ni3": 0.05, "Pt": 0.075}}}, "ground_state": {"method": "r²SCAN", "program": "dft", "energy_above_hull_meV_per_atom": 31, "magnetic_order": "ferromagnetic"}, "notes_on_the_results": {"notes": ["Spin–orbit coupling is added to the collinear state by second variation. In r²SCAN the spin moments within atomic spheres are Ni1 0.87, Ni2 0.85, Ni3 0.83, Pt 0.30 μB. The magnetic atoms are taken to be those of Ni1, Ni2 and Ni3.", "The easiest direction is [0.27 0 1]. Spins along [4 0 −1] cost 0.0366 meV per magnetic atom more, and along b, the hardest, 0.2489. The barrier between the first two is K = 0.44 MJ/m³, to within about 0.12 from the k-points and how they are summed.", "In meV per magnetic atom, the energy along [4 0 −1] less that along [0.27 0 1] is made of +0.0314 from spin–orbit coupling in second variation with smearing, +0.0052 from removing the smearing and +0.0000 from the dipolar fields between the atoms (without a sample's shape). Half the change in each element's spin–orbit energy is Ni −0.0106, Pt +0.0341. That splits what two elements cause together equally between them, and would add up to the first part if second order were exact.", "Orbital moments are means over a site's atoms, projected on orthogonalised (Löwdin) atomic orbitals, in second variation, and positive where parallel to the atom's spin.", "The dipolar part is summed over the spin density of the run without spin–orbit coupling. It leaves out each atom's field on itself, taking an atom to be all the points that lie nearest to it.", "In its projected form, r²SCAN sees the spin density only along the direction that is being tested, so a tilt of the spins away from that direction has no exchange field. Symmetry lets the spins cant when they lie along some of these directions. The projected form leaves out the energy of that canting, which can exceed the whole anisotropy, and reverse its sign.", "The finest k-mesh has 12,960 points. The directions' energies are summed on it by tetrahedra, which have no smearing but converge more slowly with the k-mesh. The density, the spin and orbital moments and the elements' shares have a Gaussian smearing of 0.1 eV. The PAW data and the cutoff, of 627 eV, are the defaults of the DFT code."]}, "run_times": {"this_property": ["r²SCAN single point (7 atoms, 480 k-points, spin-polarised): 58 s on 4 vCPUs (Intel Xeon).", "NumPy and SciPy, dipolar sum over the spin density: 4 s on 4 vCPUs (Intel Xeon).", "r²SCAN single point with force-theorem magnetic anisotropy, continued from the converged state, 2 runs (7 atoms, 480 k-points, spin-polarised): 6.8 min (3,840-point k-mesh for the non-self-consistent bands) and 17 min (12,960-point k-mesh for the non-self-consistent bands) on 4 vCPUs (Intel Xeon).", "Together these used 1.7 vCPU-hours."]}}